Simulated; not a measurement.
{"formula": "KNi2(SeO4)2(OH)·H2O", "space_group": "Cm", "property": "effective masses", "method": {"name": "r²SCAN+U without spin–orbit coupling or phonons, as the bare bands' conductivity masses, averaged over each edge's carriers at 300 K", "program": "The DFT code and BoltzTraP2 26.3.1"}, "notes": ["A carrier's mass is the harmonic mean over directions.", "The distance to the next band is the least at one k-point, among the states within 0.1 eV of the edge.", "The moments are held in their order, which a real crystal may have lost at 300 K. Another order, even of nearly the same energy, can halve or double a heavy mass.", "Values are capped at 50 mₑ. A heavier mass is only rough, and the interpolation's noise can make it far too light.", "These masses can depend strongly on the U, and with the same U two codes differed by a quarter in one of our tests. Real carriers in such a crystal may hop as small polarons, which are left out.", "The remaining notes are on the crystal's structure and ground state.", "In our tests on oxides of divalent Mn or Ni, the gap in r²SCAN with a U was mostly too narrow, by up to 1.8 eV.", "r²SCAN+U can choose the wrong magnetic order, or give one to a crystal that really has none."], "caution": "Some of these results are doubtful; see the notes after them.", "structure": {"cell": {"a": 9.002, "b": 6.368, "c": 7.7, "beta": 113.54}, "sites": [["K", "2a", 0.0001, 0, 0.0002], ["Ni", "4b", 0.2477, 0.2463, 0.5032], ["H", "2a", 0.1809, 0, 0.7145], ["H", "2a", 0.8142, 0, 0.2813], ["H", "2a", 0.9764, 0, 0.4847], ["Se", "2a", 0.4202, 0, 0.2211], ["Se", "2a", 0.5787, 0, 0.7808], ["O", "2a", 0.1494, 0, 0.5787], ["O", "2a", 0.302, 0, 0.9985], ["O", "2a", 0.3063, 0, 0.3501], ["O", "2a", 0.6932, 0, 0.6522], ["O", "2a", 0.6975, 0, 0.0037], ["O", "2a", 0.847, 0, 0.418], ["O", "4b", 0.0329, 0.2862, 0.2755], ["O", "4b", 0.4666, 0.2141, 0.7262]], "relaxed_in": "r²SCAN+U (U = 2.4 eV on Ni)", "starting_structure": "a calculated one from the Materials Project"}, "values": {"electron_mass_mₑ": 0.61, "electron_masses_by_direction_mₑ": {"at 10° from [10−1]": 0.54, "along b": 0.65, "along [101]": 0.67}, "electron_density_of_states_mass_mₑ": 0.59, "effective_density_of_conduction_states_at_300_K_per_cm3": 1.1e+19, "distance_to_the_next_conduction_band_of_its_spin_eV": 0.43, "hole_mass_mₑ": 5.0, "hole_masses_by_direction_mₑ": {"along a": 3.2, "along b": 3.6, "normal to the ab plane": "over 50"}, "hole_density_of_states_mass_mₑ": 5.5, "effective_density_of_valence_states_at_300_K_per_cm3": 3.3e+20, "distance_to_the_next_valence_band_of_its_spin_eV": 0.09}, "ground_state": {"method": "r²SCAN+U", "program": "dft", "energy_above_hull_meV_per_atom": 0, "magnetic_order": "antiferromagnetic"}, "notes_on_the_results": {"notes": ["Holes: 3.20 mₑ along a, 3.61 along b and 98 normal to the ab plane, with a harmonic mean of 5.00. Their density-of-states mass, with all bands and valleys, is 5.52 mₑ. At the edge's own wavevector, the next band of its spin lies 0.31 eV lower. Among the states within 0.1 eV of the edge, that vertical distance falls to about 0.09 eV.", "The magnetic cell is twice as large as the crystal's primitive cell. That folds the bands, so the next band can be the same one, brought from another wavevector."], "on_the_method": {"known_error": "We have no test on magnets or on bands as narrow as its holes', whose masses depend strongly on the functional and the U, and whose real carriers often hop as small polarons."}}, "run_times": {"this_property": ["r²SCAN+U single point with band energies, 5 runs (36 atoms, 96 k-points, spin-polarised): from 99 s (bands at 50 k-points) to 16 min (bands at 320 k-points) on 16 vCPUs (Intel Xeon), summing to 32 min.", "BoltzTraP2, band interpolation and Boltzmann transport (36 atoms, 8 bands, 414 irreducible k-points): 5 s on 4 vCPUs (AMD EPYC).", "Together these used 8.4 vCPU-hours."]}}